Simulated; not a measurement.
{"formula": "CoAs3", "space_group": "Im-3", "property": "the elastic constants, and the bulk, shear and Young's moduli", "method": {"name": "small strains, starting from the crystal as relaxed in r²SCAN", "program": "VASP 6.6.1", "run_in": "r²SCAN", "as_run": ["VASP strained the relaxed crystal, in r²SCAN."], "in_general": "The cell is strained slightly along each independent direction, its atoms are relaxed, and the elastic constants are read from the stresses, in the ground state's own method and magnetic order. The moduli are Hill's means for a dense polycrystal at 0 K. They say how a perfect crystal gives at first, and nothing of when it yields or breaks. Our DFT code, VASP or ABINIT gives the forces and stresses, and our own scripts fit the constants to them. Outside our DFT code they also relax the atoms, and they correct VASP's stress for its cutoff."}, "notes": ["VASP strained the relaxed crystal, in r²SCAN."], "structure": {"cell": {"a": 8.199}, "sites": [["Co", "8c", 0.25, 0.25, 0.25], ["As", "24g", 0, 0.1508, 0.3416]], "relaxed_in": "r²SCAN", "starting_structure": "a measured one from the Crystallography Open Database"}, "values": {"bulk_modulus_in_GPa": 126, "shear_modulus_in_GPa": 97, "Young's_modulus_in_GPa": 231}, "notes_on_the_results": {"notes": ["Elastic constants in GPa (atoms relaxed under strains of about 1%): C₁₁ = 273, C₁₂ = 53.0, C₄₄ = 89.0.", "A polycrystal, by Hill's mean: bulk modulus 126 GPa, shear modulus 96.9 GPa, Young's modulus 231 GPa, Poisson's ratio 0.19."]}, "run_times": {"this_calculation": ["The learned potential PET-OMat, finite-difference Hessian to precondition DFT's relaxation, 2 runs (16 atoms): 8 s each on 4 vCPUs (AMD EPYC).", "VASP, r²SCAN relaxation in a fixed cell for the elastic constants, 2 runs (16 atoms, 8×8×8 k-mesh, 3 steps): 36 to 44 min each on 32 vCPUs.", "Together these used 43 vCPU-hours."]}}